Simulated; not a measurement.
{"series": "elimination from an adsorbed fragment, as the cover of the other sites changes (reaction: SiH₂* → Si* + H₂(g); crystal: Si; face: (001)-2×1; top layers: with its top layer of Ge; bridging neighbouring atoms of two dimers in one row (Ge and Ge))", "what_changes": "the cover of the other sites", "about": "These values are gathered from the members' own records, and the series may have further members that aren't given here. A pair of members is compared in the methods that have both. The methods disagree on it if two put it in opposite orders, each by more than any stated margin, and it's otherwise too close to tell if one is within that margin. Signs are counted likewise. A percentage is null where the mean size is within the margin. Agreement between methods doesn't show that they're right.", "quantities": [{"quantity": "the barrier from the lowest earlier minimum on the surface to the saddle, in eV", "methods_and_checks": [{"for": ["H"], "about": "Plane-wave PAW DFT on slabs in the DFT code, with no zero-point terms. A learned potential proposed the structures, r²SCAN+rVV10 converged them, and any other method is a single point on those. This sort of step hasn't been checked against measurements. Where 17 of our saddles' energies from the gas were set against experiments, mostly for small molecules on silicon and metals, r²SCAN+rVV10 was off by 0.38 eV on average (70% of their mean size), and too low in 16. On the same structures the error was 0.30 eV (55%) in rev-vdW-DF2, 0.28 eV (51%) in RPBE. RPBE has no dispersion term, so can put a state that dispersion binds, as it does a large adsorbed molecule, far too high. The methods' agreement is therefore also counted without it. A value “on a cluster” is a hybrid's on the slab, corrected to the named method on a cluster that is cut from it, and so isn't independent of that hybrid's."}, {"for": ["none"], "about": "Plane-wave PAW DFT on slabs in the DFT code, with no zero-point terms. A learned potential proposed the structures, r²SCAN+rVV10 converged them, and any other method is a single point on those. This sort of step hasn't been checked against measurements. Where 17 of our saddles' energies from the gas were set against experiments, mostly for small molecules on silicon and metals, r²SCAN+rVV10 was off by 0.38 eV on average (70% of their mean size), and too low in 16. On the same structures the error was 0.30 eV (55%) in rev-vdW-DF2, 0.28 eV (51%) in RPBE. RPBE has no dispersion term, so can put a state that dispersion binds, as it does a large adsorbed molecule, far too high. The methods' agreement is therefore also counted without it."}], "members": [{"member": "H", "r²SCAN+rVV10": 1.99, "CCSD(T) on a cluster": 2.17, "HSE06-D3(BJ)": 2.02, "rev-vdW-DF2": 1.86, "RPBE": 1.87, "ωB97M-V": 2.13}, {"member": "none", "note": "Its own record lists a doubt.", "r²SCAN+rVV10": 1.96, "HSE06-D3(BJ)": 1.99, "rev-vdW-DF2": 1.83, "RPBE": 1.84}], "agreement": {"margin": 0.03, "all methods but CCSD(T) on a cluster and RPBE": {"on_each_member's_sign": {"agree": 2, "disagree": 0}, "on_each_pair's_order": {"agree": 0, "disagree": 0, "too_close_to_tell": 1}}, "all methods": {"on_each_member's_sign": {"agree": 2, "disagree": 0}, "on_each_pair's_order": {"agree": 0, "disagree": 0, "too_close_to_tell": 1}}, "HSE06-D3(BJ) against r²SCAN+rVV10": {"on_each_member's_sign": {"agree": 2, "disagree": 0}, "on_each_pair's_order": {"agree": 0, "disagree": 0, "too_close_to_tell": 1}, "mean_difference": 0.03, "mean_absolute_difference_as_percent_of_the_mean_size": 1.5, "mean_absolute_difference_in_changes_between_members_as_percent_of_their_mean_size": 0.0}, "rev-vdW-DF2 against r²SCAN+rVV10": {"on_each_member's_sign": {"agree": 2, "disagree": 0}, "on_each_pair's_order": {"agree": 0, "disagree": 0, "too_close_to_tell": 1}, "mean_difference": -0.13, "mean_absolute_difference_as_percent_of_the_mean_size": 6.6, "mean_absolute_difference_in_changes_between_members_as_percent_of_their_mean_size": 0.0}, "RPBE against r²SCAN+rVV10": {"on_each_member's_sign": {"agree": 2, "disagree": 0}, "on_each_pair's_order": {"agree": 0, "disagree": 0, "too_close_to_tell": 1}, "mean_difference": -0.12, "mean_absolute_difference_as_percent_of_the_mean_size": 6.1, "mean_absolute_difference_in_changes_between_members_as_percent_of_their_mean_size": 0.0}}}, {"quantity": "the largest rise on the whole way from the reactants to the products, any desorption included, in eV", "methods_and_checks": [{"for": ["H"], "about": "Plane-wave PAW DFT on slabs in the DFT code, with no zero-point terms. A learned potential proposed the structures, r²SCAN+rVV10 converged them, and any other method is a single point on those. This sort of step hasn't been checked against measurements. Where 17 of our saddles' energies from the gas were set against experiments, mostly for small molecules on silicon and metals, r²SCAN+rVV10 was off by 0.38 eV on average (70% of their mean size), and too low in 16. On the same structures the error was 0.30 eV (55%) in rev-vdW-DF2, 0.28 eV (51%) in RPBE. RPBE has no dispersion term, so can put a state that dispersion binds, as it does a large adsorbed molecule, far too high. The methods' agreement is therefore also counted without it. A value “on a cluster” is a hybrid's on the slab, corrected to the named method on a cluster that is cut from it, and so isn't independent of that hybrid's."}, {"for": ["none"], "about": "Plane-wave PAW DFT on slabs in the DFT code, with no zero-point terms. A learned potential proposed the structures, r²SCAN+rVV10 converged them, and any other method is a single point on those. This sort of step hasn't been checked against measurements. Where 17 of our saddles' energies from the gas were set against experiments, mostly for small molecules on silicon and metals, r²SCAN+rVV10 was off by 0.38 eV on average (70% of their mean size), and too low in 16. On the same structures the error was 0.30 eV (55%) in rev-vdW-DF2, 0.28 eV (51%) in RPBE. RPBE has no dispersion term, so can put a state that dispersion binds, as it does a large adsorbed molecule, far too high. The methods' agreement is therefore also counted without it."}], "members": [{"member": "H", "r²SCAN+rVV10": 1.99, "CCSD(T) on a cluster": 2.17, "HSE06-D3(BJ)": 2.02, "rev-vdW-DF2": 1.86, "RPBE": 1.87, "ωB97M-V": 2.13}, {"member": "none", "note": "Its own record lists a doubt.", "r²SCAN+rVV10": 1.96, "HSE06-D3(BJ)": 1.99, "rev-vdW-DF2": 1.83, "RPBE": 1.84}], "agreement": {"margin": 0.03, "all methods but CCSD(T) on a cluster and RPBE": {"on_each_member's_sign": {"agree": 2, "disagree": 0}, "on_each_pair's_order": {"agree": 0, "disagree": 0, "too_close_to_tell": 1}}, "all methods": {"on_each_member's_sign": {"agree": 2, "disagree": 0}, "on_each_pair's_order": {"agree": 0, "disagree": 0, "too_close_to_tell": 1}}, "HSE06-D3(BJ) against r²SCAN+rVV10": {"on_each_member's_sign": {"agree": 2, "disagree": 0}, "on_each_pair's_order": {"agree": 0, "disagree": 0, "too_close_to_tell": 1}, "mean_difference": 0.03, "mean_absolute_difference_as_percent_of_the_mean_size": 1.5, "mean_absolute_difference_in_changes_between_members_as_percent_of_their_mean_size": 0.0}, "rev-vdW-DF2 against r²SCAN+rVV10": {"on_each_member's_sign": {"agree": 2, "disagree": 0}, "on_each_pair's_order": {"agree": 0, "disagree": 0, "too_close_to_tell": 1}, "mean_difference": -0.13, "mean_absolute_difference_as_percent_of_the_mean_size": 6.6, "mean_absolute_difference_in_changes_between_members_as_percent_of_their_mean_size": 0.0}, "RPBE against r²SCAN+rVV10": {"on_each_member's_sign": {"agree": 2, "disagree": 0}, "on_each_pair's_order": {"agree": 0, "disagree": 0, "too_close_to_tell": 1}, "mean_difference": -0.12, "mean_absolute_difference_as_percent_of_the_mean_size": 6.1, "mean_absolute_difference_in_changes_between_members_as_percent_of_their_mean_size": 0.0}}}, {"quantity": "the reaction energy, in eV", "methods_and_checks": [{"for": ["H"], "about": "Plane-wave PAW DFT on slabs in the DFT code, with no zero-point terms. A learned potential proposed the structures, r²SCAN+rVV10 converged them, and any other method is a single point on those. This sort of step hasn't been checked against measurements. Where 17 of our saddles' energies from the gas were set against experiments, mostly for small molecules on silicon and metals, r²SCAN+rVV10 was off by 0.38 eV on average (70% of their mean size), and too low in 16. On the same structures the error was 0.30 eV (55%) in rev-vdW-DF2, 0.28 eV (51%) in RPBE. RPBE has no dispersion term, so can put a state that dispersion binds, as it does a large adsorbed molecule, far too high. The methods' agreement is therefore also counted without it. A value “on a cluster” is a hybrid's on the slab, corrected to the named method on a cluster that is cut from it, and so isn't independent of that hybrid's."}, {"for": ["none"], "about": "Plane-wave PAW DFT on slabs in the DFT code, with no zero-point terms. A learned potential proposed the structures, r²SCAN+rVV10 converged them, and any other method is a single point on those. This sort of step hasn't been checked against measurements. Where 17 of our saddles' energies from the gas were set against experiments, mostly for small molecules on silicon and metals, r²SCAN+rVV10 was off by 0.38 eV on average (70% of their mean size), and too low in 16. On the same structures the error was 0.30 eV (55%) in rev-vdW-DF2, 0.28 eV (51%) in RPBE. RPBE has no dispersion term, so can put a state that dispersion binds, as it does a large adsorbed molecule, far too high. The methods' agreement is therefore also counted without it."}], "members": [{"member": "H", "r²SCAN+rVV10": 1.22, "CCSD(T) on a cluster": 1.32, "HSE06-D3(BJ)": 1.24, "rev-vdW-DF2": 1.0, "RPBE": 0.94, "ωB97M-V": 1.4}, {"member": "none", "note": "Its own record lists a doubt.", "r²SCAN+rVV10": 1.09, "HSE06-D3(BJ)": 1.1, "rev-vdW-DF2": 0.86, "RPBE": 0.78}], "agreement": {"margin": 0.03, "all methods but CCSD(T) on a cluster and RPBE": {"on_each_member's_sign": {"agree": 2, "disagree": 0}, "on_each_pair's_order": {"agree": 1, "disagree": 0}}, "all methods": {"on_each_member's_sign": {"agree": 2, "disagree": 0}, "on_each_pair's_order": {"agree": 1, "disagree": 0}}, "HSE06-D3(BJ) against r²SCAN+rVV10": {"on_each_member's_sign": {"agree": 2, "disagree": 0}, "on_each_pair's_order": {"agree": 1, "disagree": 0}, "mean_difference": 0.015, "mean_absolute_difference_as_percent_of_the_mean_size": 1.3, "mean_absolute_difference_in_changes_between_members_as_percent_of_their_mean_size": 7.7}, "rev-vdW-DF2 against r²SCAN+rVV10": {"on_each_member's_sign": {"agree": 2, "disagree": 0}, "on_each_pair's_order": {"agree": 1, "disagree": 0}, "mean_difference": -0.225, "mean_absolute_difference_as_percent_of_the_mean_size": 19.5, "mean_absolute_difference_in_changes_between_members_as_percent_of_their_mean_size": 7.7}, "RPBE against r²SCAN+rVV10": {"on_each_member's_sign": {"agree": 2, "disagree": 0}, "on_each_pair's_order": {"agree": 1, "disagree": 0}, "mean_difference": -0.295, "mean_absolute_difference_as_percent_of_the_mean_size": 25.5, "mean_absolute_difference_in_changes_between_members_as_percent_of_their_mean_size": 23.1}}}]}